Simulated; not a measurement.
{"formula": "Zn2Sn2As3P", "space_group": "C2", "property": "lattice thermal conductivity", "of": {"temperature_K": 600}, "method": {"name": "the phonons' Boltzmann equation with three-phonon, four-phonon and isotope scattering, and wave-like tunnelling between branches, on forces from r²SCAN+rVV10", "program": "The DFT code, phono3py 4.13 and FourPhonon 1.3, with our own scripts for the force constants", "known_error": "In our test of r²SCAN near 300 K on 44 crystals that are bonded in three dimensions, it lay typically 13% above single crystals' measured values and 50% above polycrystals', and one in ten was off by a factor of 2."}, "notes": ["As and P are ordered here on sites with like surroundings, over which a real sample may mix them at random. The conductivity is the ordered model's. Scattering by disorder is left out, so the disordered alloy's may be several times lower, above all where it mixes unlike masses.", "The conductivity is a mean over directions, for the perfect lattice as it is at 0 K, whether or not that survives to this temperature.", "The force constants were fitted to the forces in 178 randomly displaced supercells, with Born charges found by perturbation theory with r²SCAN.", "The strongest bonds set the cubic forces' share, which says little of a loosely held atom.", "The carriers' medians are weighted by the heat that each mode carries, and that of the free path needn't be the product of the other two. These medians follow whichever modes still carry the heat, so more scattering can raise them.", "Branches are counted from the lowest at each wavevector.", "The phonons' mesh has 1,210 wavevectors, and a listed mode's share of the heat is that of all its equivalent wavevectors together. The modes nearest Γ also stand for the longer waves that the mesh misses, so their shares, and those of the lowest frequencies, depend on the mesh. The four-phonon rates are sampled at random, so the lifetime and share of a mode that is scattered mostly that way can be far off.", "Tunnelling between branches is in the conductivity, and is left out of the shares of the heat and of the medians.", "The grains' walls are taken to scatter every phonon. The values by axis within one grain have the bulk crystal's tunnelling.", "An element's sites are numbered in the order in which the structure lists them.", "Wavevectors q are in the reciprocal axes of the conventional cell.", "The values leave out spin–orbit coupling."], "caution": "The crystal's structure or ground state is in some doubt; see the notes after the results.", "structure": {"cell": {"a": 12.968, "b": 5.792, "c": 5.775, "beta": 116.44}, "sites": [["Zn", "4c", 0.1206, 0, 0.8604], ["Sn", "4c", 0.1244, 0.4877, 0.3776], ["As", "2a", 0, 0.7662, 0], ["As", "4c", 0.2499, 0.7416, 0.7769], ["P", "2b", 0, 0.2252, 0.5]], "relaxed_in": "r²SCAN+rVV10", "starting_structure": "a calculated one from the Open Quantum Materials Database"}, "values": {"conductivity_W_per_m_K": 8.3, "conductivity_by_axis_W_per_m_K": {"a": 8.4, "b": 8.5, "c": 7.9}, "principal_conductivities_W_per_m_K": [7.9, 8.5, 8.7], "isotopically_pure_conductivity_W_per_m_K": 8.4, "conductivity_in_100_nm_grains_W_per_m_K": 3.8, "conductivity_by_axis_within_one_100_nm_grain_W_per_m_K": {"a": 3.9, "b": 3.9, "c": 3.8}, "frequency_below_which_heat_is_carried_in_100_nm_grains_cm-1": {"50%": 53, "90%": 115}, "percent_of_heat_by_the_lowest_three_branches_in_100_nm_grains": 66, "lattice_thermal_diffusivity_mm2_per_s": 5.0, "isochoric_heat_capacity_MJ_per_m3_K": 1.68, "heat_carriers": {"median_free_path_nm": 150, "median_speed_km_per_s": 2.5, "median_lifetime_ps": 59, "percent_of_heat_capacity_that_carries_half_the_heat": 0.65}, "frequency_below_which_heat_is_carried_cm-1": {"50%": 39, "90%": 90}, "percent_of_heat_by_frequency_cm-1": {"0 to 20": 12, "20 to 40": 42, "40 to 60": 27, "60 to 80": 6, "80 to 100": 5, "100 to 120": 4, "over 120": 4}, "percent_of_heat_by_branch": {"1": 32, "2": 25, "3": 26, "4": 1, "5": 1, "6": 2, "7 to 24": 12}, "modes_that_carry_the_most_heat": [{"branch": 3, "at": "q = (0, 1/11, 0)", "equivalent_wavevectors": 2, "frequency_cm-1": 23, "speed_km_per_s": 4.3, "lifetime_ps": 210, "percent_of_heat": 2.9}, {"branch": 3, "at": "q = (1/5, 0, 0)", "equivalent_wavevectors": 2, "frequency_cm-1": 25, "speed_km_per_s": 4.3, "lifetime_ps": 190, "percent_of_heat": 2.8}, {"branch": 3, "at": "q = (0, 0, 1/11)", "equivalent_wavevectors": 2, "frequency_cm-1": 27, "speed_km_per_s": 4.5, "lifetime_ps": 160, "percent_of_heat": 2.6}, {"branch": 3, "at": "q = (0, 1/11, 1/11)", "equivalent_wavevectors": 4, "frequency_cm-1": 38, "speed_km_per_s": 4.7, "lifetime_ps": 78, "percent_of_heat": 2.4}, {"branch": 3, "at": "q = (1/5, 1/11, 0)", "equivalent_wavevectors": 4, "frequency_cm-1": 37, "speed_km_per_s": 4.5, "lifetime_ps": 84, "percent_of_heat": 2.3}, {"branch": 3, "at": "q = (1/5, 0, −1/11)", "equivalent_wavevectors": 2, "frequency_cm-1": 28, "speed_km_per_s": 4.5, "lifetime_ps": 120, "percent_of_heat": 2.1}, {"branch": 3, "at": "q = (1/5, 1/11, −1/11)", "equivalent_wavevectors": 4, "frequency_cm-1": 40, "speed_km_per_s": 4.8, "lifetime_ps": 59, "percent_of_heat": 1.8}, {"branch": 1, "at": "q = (0, 0, 1/11)", "equivalent_wavevectors": 2, "frequency_cm-1": 13, "speed_km_per_s": 2.8, "lifetime_ps": 230, "percent_of_heat": 1.4}], "heat_capacity_weighted_anharmonic_linewidth_percent_of_frequency": 2.5, "cubic_forces_at_classical_thermal_displacements_percent_of_harmonic": 25, "four_phonon_percent_of_heat_carrying_phonons_scattering": 18, "tunnelling_percent_of_conductivity": 2}, "ground_state": {"method": "r²SCAN+rVV10", "program": "dft", "energy_above_hull_meV_per_atom": 2, "magnetic_order": "none"}, "notes_on_the_results": {"notes": ["The direction of the lowest principal value lies 7° from c.", "The conductivity would be 23% higher without four-phonon scattering, and 1% lower in the relaxation-time approximation.", "Our own correction for the longest sound waves, which phono3py's mesh samples poorly, gives 14% of the conductivity.", "Tunnelling isn't calculated again for the mean values without four-phonon scattering, with one isotope of each element and in grains, but is held at 0.15 W/(m K).", "By the fitted force constants, the lowest optical mode at Γ is 67 cm⁻¹, with 36% of its kinetic energy on Sn, 30% on As (17% on As2 and 13% on As1) and 30% on Zn; and the lowest mode of the waves that double the cell, at q = (1/2, 1/2, 1/2), is 50 cm⁻¹, with 42% of its kinetic energy on As (40% on As2), 36% on Sn and 22% on Zn.", "A separate calculation of its harmonic spectrum, by frozen waves, found no imaginary mode at its own wavevectors.", "The remaining notes are on the crystal's structure and ground state.", "At its size, the gap in r²SCAN+rVV10 is typically 20 to 40% too narrow, by our tests, and can be under half the real one."]}, "run_times": {"this_property": ["Drawing of randomly displaced supercells: 2 s on 4 vCPUs (AMD EPYC).", "r²SCAN+rVV10 single point, 71 runs: from 6 s (32 atoms, 2×2×2 k-mesh) to 33 s (40 atoms, 3×3×3 k-mesh) on 16 vCPUs, summing to 13 min.", "r²SCAN+rVV10 single point, 111 runs: from 12 s (24 atoms, 9 k-points) to 2.4 min (40 atoms, 12 k-points) on 4 vCPUs, summing to 52 min.", "r²SCAN DFPT permittivity and Born charges with their ground state (8 atoms, 200 k-points, further k-points of its own for the field's response): 3.3 min on 16 vCPUs (AMD EPYC).", "phono3py and FourPhonon, phonon Boltzmann transport with three-phonon scattering and randomly sampled four-phonon processes, after a fit of force constants to given forces (8 atoms, 1,210 three-phonon q-points): 4.5 min on 16 vCPUs (AMD EPYC).", "Together these used 9.0 vCPU-hours."]}}